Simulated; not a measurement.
{"formula": "CaNi2P2", "space_group": "I4/mmm", "property": "pair of antisites", "of": {"defect": "Ca and Ni on each other's sites", "charge": 0}, "method": {"name": "r²SCAN supercell, relaxed in a fixed cell", "program": "dft", "known_error": "It wasn't checked against measurement; in our tests larger cells changed it by up to 0.52 eV, and may change it by more where the two atoms aren't neighbours or leave their sites."}, "notes": ["Two nearby atoms of unlike elements, from among Ca and Ni, were exchanged in a supercell of 60 atoms that repeats every 9.5 Å, and all atoms were relaxed in the fixed cell."], "values": {"energy_to_exchange_two_nearby_atoms_eV": 5.34}, "structure": {"cell": {"a": 3.891, "c": 9.31}, "sites": [["Ca", "2a", 0, 0, 0], ["Ni", "4d", 0, 0.5, 0.25], ["P", "4e", 0, 0, 0.3751]], "relaxed_in": "r²SCAN", "starting_structure": "a calculated one from the Materials Project"}, "ground_state": {"method": "r²SCAN", "program": "dft", "energy_above_hull_meV_per_atom": 0, "magnetic_order": "none"}, "notes_on_the_results": {"notes": ["The cheapest pair that stays exchanged is Ca–Ni (4.93 Å), whose exchange takes 5.34 eV.", "The mean distance to the atoms that were nearest to each site goes from 3.01 to 3.00 Å with Ni on Ca's site (8 Ni and 8 P, which end at 2.21 to 3.89 Å) and from 2.27 to 2.78 Å with Ca on Ni's site (4 P). Those atoms are each site's nearest before the swap, and needn't be so afterwards. The distances that shorten by 0.4 Å or more, to under 3.6 Å, are 3 Ni–P from 2.99 to 2.24 Å, 1 Ni–Ni from 3.03 to 2.62 Å, 2 Ca–Ni from 3.89 to 3.21 Å, 1 Ca–Ni from 3.89 to 3.31 Å, 1 Ca–P from 4.00 to 3.15 Å, 2 Ni–P from 4.00 to 3.24 Å and 7 more, which may include new bonds. In all, 1 Ni, 1 Ca and 1 P move by 0.9 to 1.6 Å.", "A learned potential (PET-OMat) gave DFT its first guess, and found no other low minimum by pushing the atoms around this pair, leaving aside any in which it goes back. Ca–Ni (3.03 Å) doesn't count, since on relaxing one of the two atoms goes back to its own site. But the exchange of Ca–Ni (3.03 Å) then leaves another defect, with an atom of Ni 2.3 Å from the nearest Ni site. That takes only about 3.1 eV, on the relaxation's k-points and with no further check, so the crystal may disorder more easily than its swap suggests."]}, "run_times": {"this_property": ["The learned potential PET-OMat, relaxations of a supercell with an antisite pair, 2 runs (60 atoms, 1 defect position): 25 to 92 s each on 16 vCPUs (AMD EPYC).", "r²SCAN relaxation in a fixed cell, 3 runs (60 atoms, 3×3×3 k-mesh): from 83 s (4 steps) to 3.6 min (17 steps) on 16 vCPUs (AMD EPYC), summing to 6.7 min.", "r²SCAN single point, 5 runs (60 atoms): from 1.7 min (3×3×3 k-mesh, spin-polarised) to 4.7 min (180 k-points) on 16 vCPUs (AMD EPYC), summing to 14 min.", "r²SCAN single point, 2 runs (5 atoms): 12 s (324 k-points) and 53 s (2,160 k-points) on 4 vCPUs (AMD EPYC).", "Together these used 6.0 vCPU-hours.", "Its runs, timed or not, include those on the perfect crystal."]}}